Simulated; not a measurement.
{"formula": "NaScO2", "space_group": "R-3m", "property": "electric field gradients and quadrupole couplings", "method": {"name": "r²SCAN", "program": "dft", "known_error": "In our tests on 74 crystals, 83 quadrupole couplings of various elements lay typically 10% from the measured ones, and within 25% four times in five, though small ones can be far off."}, "notes": ["The gradients are for atoms at rest. Vzz is the tensor's principal value of largest size. A coupling is the size of eQVzz/h, for the isotope's tabulated quadrupole moment Q (Stone, IAEA, INDC(NDS)-0833, 2021).", "The remaining notes are on the crystal's structure and ground state.", "The gap in r²SCAN is typically 20 to 30% too narrow, by our tests."], "caution": "The crystal's structure or ground state is in some doubt; see the notes after the results.", "structure": {"cell": {"a": 3.156, "c": 16.187}, "sites": [["Na", "3a", 0, 0, 0], ["Sc", "3b", 0, 0, 0.5], ["O", "6c", 0, 0, 0.2349]], "relaxed_in": "r²SCAN", "starting_structure": "a measured one from the Crystallography Open Database"}, "values": {"sites": {"Na": {"Vzz_1e21_V_per_m2": -0.8, "asymmetry": 0.0, "Vzz_axis": "along c", "isotope": "23Na", "quadrupole_coupling_size_MHz": 2.02, "highest_NQR_line_MHz": 1.01}, "Sc": {"Vzz_1e21_V_per_m2": 2.49, "asymmetry": 0.0, "isotope": "45Sc", "quadrupole_coupling_size_MHz": 13.2, "highest_NQR_line_MHz": 2.83}, "O": {"Vzz_1e21_V_per_m2": 0.182, "asymmetry": 0.0, "isotope": "17O", "quadrupole_coupling_size_MHz": 0.112, "highest_NQR_line_MHz": 0.034}}}, "ground_state": {"method": "r²SCAN", "program": "dft", "energy_above_hull_meV_per_atom": 0, "magnetic_order": "none"}, "notes_on_the_results": {"notes": ["The remaining notes are on the crystal's structure and ground state.", "Learned potentials relaxed some other structures of this formula and put them higher, and DFT didn't calculate them, so one may still be lower."]}, "run_times": {"this_property": ["r²SCAN single point with electric field gradients (4 atoms, 864 k-points): 3 s on 4 vCPUs (AMD EPYC)."]}}